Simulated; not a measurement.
{"formula": "SbS2", "space_group": "C2/m", "property": "refractive index and optical absorption", "method": {"name": "r²SCAN+rVV10 by independent particles, moved to HSE06's gap, without excitons, local fields, phonons or spin–orbit coupling", "program": "dft", "known_error": "In our tests on 54 crystals with direct gaps over 1.2 eV, it missed the refractive index measured below the gap by 3% on average, while Abbe numbers were about a quarter too high, and absorption near the edge was often only half the measured."}, "notes": ["Local fields would lower the index and the absorption most for light polarised perpendicular to its layers. In our tests on four layered semiconductors, that index less the one within the layers was 0.2 to 0.6 too high, so a large birefringence may be half the real one, and a small one many times too small or of the wrong sign. If p, d or f levels of Sb form a band edge, spin–orbit coupling mixes them, which can shrink the spread between polarisations.", "The onsets share the error of HSE06's gap. In our tests on 150 semiconductors to which it gave 1 to 4 eV, HSE06 missed the measured gap by 0.3 eV on average, and was up to about 1 eV too narrow in ionic ones.", "Coordinates of k are in the reciprocal axes of the conventional cell.", "The remaining notes are on the crystal's structure and ground state.", "The gap in r²SCAN+rVV10 is typically 20 to 30% too narrow, by our tests."], "caution": "Some of these results are doubtful; see the notes after them.", "values": {"refractive_index_at_long_wavelengths": 3.26, "electronic_permittivity": 10.6, "refractive_index_at_589_nm": 4.04, "refractive_index_at_589_nm_by_polarisation": {"perpendicular to the ab plane": 3.28, "along a": 4.2, "along b": 4.54}, "birefringence_at_long_wavelengths": 0.582, "birefringence_at_589_nm": 1.264, "abbe_number": null, "onset_of_direct_absorption_at_1_per_μm_eV": 2.1, "onset_above_band_gap_eV": 0.38, "onset_of_direct_absorption_at_10_per_μm_eV": 2.4, "direct_absorption_at_589_nm_per_μm": 1.3, "efficiency_of_an_ideal_solar_cell_0.5_μm_thick_by_direct_absorption_percent": 16.1}, "structure": {"cell": {"a": 15.302, "b": 3.91, "c": 11.586, "beta": 124.03}, "sites": [["Sb", "4i", 0.1174, 0, 0.4148], ["Sb", "4i", 0.1868, 0, 0.0783], ["S", "4i", 0.168, 0, 0.8527], ["S", "4i", 0.2874, 0, 0.6442], ["S", "4i", 0.4187, 0, 0.4486], ["S", "4i", 0.4686, 0, 0.0597]], "relaxed_in": "r²SCAN+rVV10", "starting_structure": "a calculated one from the Open Quantum Materials Database"}, "ground_state": {"method": "r²SCAN+rVV10", "program": "dft", "energy_above_hull_meV_per_atom": 7, "magnetic_order": "none"}, "notes_on_the_results": {"notes": ["Every transition is moved up by 0.44 eV, which makes the least direct gap 2.08 eV, as in HSE06. The band gap in HSE06 is 1.72 eV, and without phonons nothing is absorbed between the two.", "The transition across r²SCAN+rVV10's least direct gap, at a point near k = (0.89, 0.24, −0.46), is allowed: its Kane energy 2|p|²/m is 1.05 eV, as a mean over polarisations.", "Some polarisation reaches 1 per μm at 2.08 eV, and at 2.21 eV all of them do, a spread of 0.13 eV. The first polarisation lies along b and the last perpendicular to the ab plane, 90° apart.", "Up to 9 eV, the mean ε₂, smoothed, has peaks of 14 at 3.1 eV and 16 at 4.2 eV.", "Light of 589 nm lies above the direct gap, so the index there is the real part of a complex one, which we haven't tested and which can change fast with the wavelength. The mean index rises by 0.6676 from 656 to 486 nm, for an Abbe number of 4.6, which doesn't count, since the crystal absorbs at or near those wavelengths.", "Sunlight (AM1.5G) offers 22.0 mA/cm² above the band gap of 1.72 eV, of which a film 500 nm thick on a mirror, with no reflection at its front, absorbs 12.4 by direct transitions. With only the radiative loss of a perfect absorber with that gap, a film's efficiency would be 16.1%. With so indirect a gap a real film also absorbs with a phonon's help, as silicon does, and could be far more efficient.", "Spin–orbit coupling, which is left out, narrows the least direct gap by 0.07 eV, and may move the onsets by as much."]}, "run_times": {"this_property": ["HSE06 single point with band energies (12 atoms, 54 k-points, bands at 6 k-points): 24 s on 16 vCPUs (AMD EPYC).", "r²SCAN+rVV10 single point with independent-particle optics, 2 runs (12 atoms, 81 k-points): 27 s (1 k-point for the optics, 21 empty bands) and 9.5 min (54 empty bands) on 4 vCPUs (AMD EPYC).", "Together these used 46 vCPU-minutes."]}}